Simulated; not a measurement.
{"formula": "BaGeP2", "space_group": "I-42d", "property": "band gap", "method": {"name": "HSE06, without phonons or spin–orbit coupling, but for the values that name the coupling", "program": "dft", "known_error": "In our tests on 150 semiconductors to which it gave 1 to 4 eV, HSE06 missed the measured gap by 0.3 eV on average, and was up to about 1 eV too narrow in ionic ones."}, "notes": ["HSE06's band edges were sought on its k-mesh, at points where the ground state's bands lie at or near their edges, and where its own levels pointed to a narrower gap. So a place that symmetry doesn't fix is usually taken from those bands, and is only rough.", "Coordinates of k are in the reciprocal axes of the conventional cell."], "values": {"band_gap_eV": 1.12, "gap_type": "indirect", "valence_top_at": "Γ", "conduction_bottom_at": "near k = (0.65, 0, 0)", "least_direct_gap_eV": 1.32, "least_direct_gap_at": "Γ", "band_gap_with_spin_orbit_eV": 1.12}, "structure": {"cell": {"a": 7.202, "c": 7.881}, "sites": [["Ba", "4a", 0, 0, 0], ["Ge", "4b", 0, 0, 0.5], ["P", "8d", 0.3458, 0.25, 0.125]], "relaxed_in": "r²SCAN+rVV10", "starting_structure": "a calculated one from the Alexandria database"}, "ground_state": {"method": "r²SCAN+rVV10", "program": "dft", "energy_above_hull_meV_per_atom": 59, "band_gap_eV": 0.75, "magnetic_order": "none"}, "notes_on_the_results": {"notes": ["Spin–orbit coupling doesn't change the gap in r²SCAN on this structure, and so is taken not to change HSE06's."]}, "run_times": {"this_property": ["HSE06 single point with band energies (8 atoms, 5×5×5 k-mesh, bands at 2 k-points): 24 s on 16 vCPUs (AMD EPYC).", "r²SCAN single point, 2 runs (8 atoms): 6 s (75 k-points) and 9 s (192 k-points) on 4 vCPUs (AMD EPYC).", "r²SCAN single point with band energies, 2 runs (8 atoms, 5×5×5 k-mesh): 8 s (bands at 10 k-points) and 16 s (bands at 67 k-points) on 4 vCPUs (AMD EPYC).", "r²SCAN+SOC single point with band energies (8 atoms, 72 k-points, with a search for the band edges over many further k-points): 24 s on 16 vCPUs (AMD EPYC).", "Together these used 15 vCPU-minutes.", "Of these, the runs added for a study of the band edges with spin–orbit coupling (methods run: r²SCAN, r²SCAN+SOC) used 9.0 vCPU-minutes.", "A calculation may also rest on runs that weren't added for it."]}}